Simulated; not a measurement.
{"formula": "SrSnF6", "space_group": "Fm-3m", "property": "shifts of the vibrations at Γ with pressure", "method": {"name": "harmonic modes at Γ, from force constants by perturbation theory in r²SCAN, in cells with 2% less and more volume, with the shape and atoms relaxed", "program": "The DFT code, with our own scripts for the modes and their slopes", "known_error": "In our tests on 14 insulators without moments, half of 62 measured slopes, all under 10 cm⁻¹ per GPa, were met within 0.4, and nine in ten within 1.1."}, "notes": ["A Grüneisen parameter is −d ln ν/d ln V, and a slope is that times the frequency over the bulk modulus, both at zero pressure and 0 K.", "A line whose frequency is imaginary or zero is given no shift.", "In our tests, two codes' Grüneisen parameters differed by up to 0.15 for lines above 170 cm⁻¹, and mostly by up to 0.4 for those from 90 to 150, and none under 90 was compared. For a line near 90 cm⁻¹ that pressure softens fast, they were −5.9 and −4.4.", "Polar modes are taken at their transverse frequencies.", "A negative frequency is an imaginary one.", "The values leave out spin–orbit coupling.", "The remaining notes are on the crystal's structure and ground state.", "The gap of a halide in r²SCAN is typically 25 to 35% too narrow, by our tests."], "caution": "Some of these results are doubtful; see the notes after them.", "structure": {"cell": {"a": 8.756}, "sites": [["Sr", "4a", 0, 0, 0], ["Sn", "4b", 0.5, 0.5, 0.5], ["F", "24e", 0.275, 0, 0]], "relaxed_in": "r²SCAN", "starting_structure": "a calculated one, made by putting other elements into a structure from the Materials Project or the Crystallography Open Database and relaxing it with the learned potential PET-OMat"}, "values": {"highest_mode_slope_cm-1_per_GPa": 13.1, "highest_mode_gruneisen_parameter": 1.1, "least_gruneisen_parameter_of_modes_from_50_cm-1": -1.6, "modes": [{"frequency_cm-1": -13, "symmetry": "T1g", "allowed_in": "neither Raman nor infrared", "gruneisen_parameter": null, "slope_cm-1_per_GPa": null, "kinetic_energy_and_motion": "F 100%; turns SnF₆ groups"}, {"frequency_cm-1": 135, "symmetry": "T2u", "allowed_in": "neither Raman nor infrared", "gruneisen_parameter": -1.6, "slope_cm-1_per_GPa": -4.2, "kinetic_energy_and_motion": "F 100%; bends SnF₆ groups"}, {"frequency_cm-1": 152, "symmetry": "T1u", "allowed_in": "infrared", "gruneisen_parameter": 1.0, "slope_cm-1_per_GPa": 3.0, "kinetic_energy_and_motion": "Sr 58%, F 41%"}, {"frequency_cm-1": 228, "symmetry": "T2g", "allowed_in": "Raman", "gruneisen_parameter": -0.23, "slope_cm-1_per_GPa": -1.0, "kinetic_energy_and_motion": "F 100%; bends SnF₆ groups"}, {"frequency_cm-1": 242, "symmetry": "T1u", "allowed_in": "infrared", "gruneisen_parameter": 0.52, "slope_cm-1_per_GPa": 2.4, "kinetic_energy_and_motion": "Sn 45%, F 41%; bends SnF₆ groups"}, {"frequency_cm-1": 488, "symmetry": "Eg", "allowed_in": "Raman", "gruneisen_parameter": 1.55, "slope_cm-1_per_GPa": 14.6, "kinetic_energy_and_motion": "F 100%; stretches Sn–F antisymmetrically"}, {"frequency_cm-1": 559, "symmetry": "T1u", "allowed_in": "infrared", "gruneisen_parameter": 1.24, "slope_cm-1_per_GPa": 13.3, "kinetic_energy_and_motion": "F 83%, Sn 17%; stretches Sn–F antisymmetrically"}, {"frequency_cm-1": 615, "symmetry": "A1g", "allowed_in": "Raman", "gruneisen_parameter": 1.1, "slope_cm-1_per_GPa": 13.1, "kinetic_energy_and_motion": "F 100%; stretches Sn–F symmetrically"}], "bulk_modulus_GPa": 52}, "ground_state": {"method": "r²SCAN", "program": "dft", "energy_above_hull_meV_per_atom": 16, "magnetic_order": "none"}, "notes_on_the_results": {"notes": ["The lowest frequency is too near zero to tell whether the crystal would distort, since for such a vibration a real one under 29 cm⁻¹ can't be told from an imaginary one.", "Its harmonic spectrum, by frozen waves, leaves it unsettled whether any mode is imaginary. The lowest came out at 13i cm⁻¹ at Γ.", "The remaining notes are on the crystal's structure and ground state.", "The crystal lies 16 meV per atom above another structure of this formula, one from our own calculations in space group P4_2/m."]}, "run_times": {"this_property": ["r²SCAN relaxation in a fixed cell, 3 runs (8 atoms, 6×6×6 k-mesh): from 7 s (1 step) to 9 s (2 steps) on 4 vCPUs (AMD EPYC), summing to 25 s.", "r²SCAN DFPT Γ-point phonons with their ground state, 3 runs (8 atoms, 4×4×4 k-mesh): 40 to 41 s each on 4 vCPUs (Intel Xeon), summing to 2.0 min.", "Together these used 9.8 vCPU-minutes."]}}